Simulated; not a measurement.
{"formula": "Sr2ZnO3", "space_group": "Pnma", "property": "vacancy", "of": {"defect": "Sr vacancy", "site": ["Sr", "4c", 0.2196, 0.25, 0.9514], "charge": 0}, "method": {"name": "r²SCAN supercell, relaxed in a fixed cell", "program": "dft", "known_error": "In 25 pure metals the vacancy's energy was 0.3 eV from the measured one on average and up to 1.1 eV off, and five vacancies other than O's in compounds with a gap were 0.2 to 1.1 eV too low; no alloy or metallic compound was checked, and of magnetic compounds only two oxides, whose O vacancies were 0.3 and 0.9 eV too high."}, "notes": ["It is in a supercell of 96 atoms that repeats every 10.0 Å.", "In the compound the chemical potential of Sr is at most its element's, and wherever it is lower, the vacancy costs less by as much.", "Only the neutral defect was calculated, though in a crystal with a gap a charged one may cost less.", "An element's sites are numbered in the order in which the structure lists them.", "The remaining notes are on the crystal's structure and ground state.", "The gap in r²SCAN is typically 20 to 30% too narrow, by our tests."], "caution": "Some of these results are doubtful; see the notes after them.", "structure": {"cell": {"a": 7.222, "b": 3.485, "c": 13.917}, "sites": [["Sr", "4c", 0.0912, 0.25, 0.2175], ["Sr", "4c", 0.2196, 0.25, 0.9514], ["Zn", "4c", 0.1121, 0.25, 0.6248], ["O", "4c", 0.0197, 0.25, 0.4], ["O", "4c", 0.1655, 0.25, 0.7667], ["O", "4c", 0.363, 0.25, 0.5711]], "relaxed_in": "r²SCAN", "starting_structure": "a guess, made by putting other elements into another crystal's structure, and relaxing or resizing it with learned potentials"}, "values": {"formation_energy_with_its_atom_put_in_its_element_eV": 8.36, "the_same_with_no_atom_moved_eV": 9.5, "element_as": "fcc Sr (space group Fm-3m, ferromagnetic in r²SCAN, unlike the real metal; the moments lower that metal by about 8 meV per Sr atom)", "change_of_net_moment_muB": 2.0}, "ground_state": {"method": "r²SCAN", "program": "dft", "energy_above_hull_meV_per_atom": 6, "magnetic_order": "none"}, "notes_on_the_results": {"notes": ["Of the sites that DFT relaxed, the cheapest is Sr2.", "Relaxing moves the nearest atoms: 6 O by 0.17 Å outwards on average.", "The crystal's gap in r²SCAN is 3.29 eV, and the vacancy leaves 2.0 holes in the valence band or near it.", "Many real oxides, nitrides and halides trap a hole on one or two anions beside a cation's vacancy, and a functional without exact exchange tends to spread it. So such a vacancy's empty levels may lie much deeper in the gap, and nothing here shows that it is a shallow acceptor.", "A learned potential (PET-OMat) gave DFT its first guesses, and found no other low minimum by pushing the atoms around this vacancy. Eight further starting structures for DFT had a new bond between two of the vacancy's anions. Those gave no clearly lower form. Also relaxed: Sr1 from its first guess, 0.12 eV higher (its largest move is O's 0.22 Å); Sr2 from a starting structure with bonded anions, 0.63 eV higher (its largest move is O's 1.72 Å and its shortest new contact is O–O at 1.50 Å); Sr1 from a starting structure with bonded anions, 0.83 eV higher (its largest move is O's 1.64 Å and its shortest new contact is O–O at 1.51 Å); Sr2 from a starting structure with bonded anions, 1.02 eV higher; Sr2 from a starting structure with bonded anions, 1.09 eV higher; Sr1 from a starting structure with bonded anions, 1.12 eV higher; Sr1 from a starting structure with bonded anions, 1.15 eV higher; Sr2 from a starting structure with bonded anions, 1.51 eV higher."]}, "run_times": {"this_property": ["The learned potential PET-OMat, relaxations of a supercell with a vacancy (95 atoms, 2 defect positions): 88 s on 16 vCPUs (AMD EPYC).", "r²SCAN relaxation in a fixed cell, 13 runs (4 k-points): from 25 s (95 atoms, 5 steps) to 64 s (95 atoms, 12 steps) on 16 vCPUs (AMD EPYC), summing to 9.7 min.", "r²SCAN single point, 28 runs (95 atoms, spin-polarised): from 27 s (4 k-points) to 2.4 min (16 k-points) on 16 vCPUs (AMD EPYC), summing to 22 min.", "r²SCAN single point, 2 runs (24 atoms): 9 s (16 k-points) and 18 s (64 k-points) on 4 vCPUs (AMD EPYC).", "Together these used 8.9 vCPU-hours.", "Its runs, timed or not, include those on the perfect crystal, but not any shared ones behind its element's energy."]}}